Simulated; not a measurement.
{"formula": "RbLiTlBi", "space_group": "R3m", "property": "orbital make-up of the electronic states", "method": {"name": "r²SCAN+rVV10, with Löwdin's projections of the states", "program": "our DFT code", "known_error": "In our tests on 61 crystals, our DFT code and VASP agreed within 0.05 eV on a centre and 1 point on a share nine times in ten, but another choice of orbitals often changes a share by 10 to 60% of itself, and typically moves a centre by 0.1 eV, or by 0.3 for an early metal's d and 0.7 for a metal's p."}, "notes": ["Our DFT code projects the states on free atoms' orbitals, made orthogonal by Löwdin's method, and our own script averages over energy, so counts and shares are approximate.", "A shell's centre is the mean energy of the middle 80% of its filled states, over all its element's atoms, and its marks are the means around their 10% and 90% points. Its count includes its share of the bonds, so a formally empty shell has one too.", "Energies are from the valence-band top, and states are counted down to −17 eV. A shell may have gaps between its marks, so its centre is a mean and needn't be a level. Weight in a distant band can pull a mark far out, and the centre too.", "The shares of the highest filled and the lowest empty state are means over any states that are degenerate with them. Those within 0.3 eV can differ, since a flatter band nearby can outweigh that state.", "The rest of the states lies in shells that aren't named, such as most elements' outer s, or in no orbital, as between the atoms. Most metals' empty p shells aren't projected on, so their neighbours' counts and shares take in part of that weight.", "These states are calculated without spin–orbit coupling, which would split Bi 6p, Rb 4p and Tl 6p, and could mix or swap the make-up of the band edges.", "The remaining notes are on the crystal's structure and ground state.", "Without spin–orbit coupling, the gap in r²SCAN+rVV10 of a compound of Pb, Bi or Po can be far wider than the real one, as it is in PbTe and Bi₂Te₃.", "With spin–orbit coupling a gap in r²SCAN+rVV10 is usually too narrow, so it needn't be nearer the real one than the gap without."], "values": {"filled_shells": {"Rb 4p": {"electrons_per_atom": 6.0, "centre_eV": -12.62, "lower_mark_eV": -12.7, "upper_mark_eV": -12.5}, "Tl 6s": {"electrons_per_atom": 1.7, "centre_eV": -6.1, "lower_mark_eV": -7.1, "upper_mark_eV": -2.4}, "Tl 6p": {"electrons_per_atom": 1.7, "centre_eV": null, "lower_mark_eV": null, "upper_mark_eV": -0.9}, "Bi 6s": {"electrons_per_atom": 1.7, "centre_eV": -10.48, "lower_mark_eV": -11.4, "upper_mark_eV": -8.3}, "Bi 6p": {"electrons_per_atom": 4.0, "centre_eV": -1.7, "lower_mark_eV": -4.2, "upper_mark_eV": -0.7}}, "shares_within_0.3_eV_of_the_valence_band_top_percent": {"Bi 6p": 67, "Tl 6s": 13, "Tl 6p": 10, "Bi 6s": 1, "the rest": 9}, "shares_within_0.3_eV_of_the_conduction_band_bottom_percent": {"Tl 6p": 46, "Bi 6p": 9, "Bi 6s": 7, "Tl 6s": 6, "the rest": 33}, "shares_of_the_highest_filled_state_percent": {"Bi 6p": 71, "Tl 6s": 14, "Tl 6p": 4, "Bi 6s": 1, "the rest": 9}, "shares_of_the_lowest_empty_state_percent": {"Tl 6p": 48, "Bi 6s": 7, "Tl 6s": 6, "Bi 6p": 3, "the rest": 35}}, "structure": {"cell": {"a": 4.859, "c": 20.255}, "sites": [["Rb", "3a", 0, 0, 0], ["Li", "3a", 0, 0, 0.1968], ["Tl", "3a", 0, 0, 0.7859], ["Bi", "3a", 0, 0, 0.5369]], "relaxed_in": "r²SCAN+rVV10", "starting_structure": "a calculated one from the Alexandria database"}, "ground_state": {"method": "r²SCAN+rVV10", "program": "our DFT code", "energy_above_hull_meV_per_atom": 27, "magnetic_order": "none"}, "notes_on_the_results": {"notes": ["Part of Tl 6p lies far down, among the s bands, which pull its lower mark down to −8.1 eV, and can pull its centre too, which comes out at −2.16 eV, so neither is given as a value.", "The highest energy at which Rb 4p holds most of the states is −12.53 eV, and the next band begins 0.40 eV above that.", "The remaining notes are on the crystal's structure and ground state.", "Spin–orbit coupling takes the ground state's density of states at the Fermi level from 0.00 to 0.03 per eV per atom."]}, "run_times": {"this_property": ["Our DFT code, r²SCAN+rVV10 single point with density of states (4 atoms, 7×7×7 k-mesh, 14×14×14 k-mesh for the density of states): 16 s on 16 vCPUs (Intel Xeon)."]}}